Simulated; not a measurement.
{"formula": "KZr2(PO4)3", "space_group": "R-3c", "property": "lattice thermal conductivity", "of": {"temperature_K": 300}, "method": {"name": "the phonons' Boltzmann equation with three-phonon, four-phonon and isotope scattering, and wave-like tunnelling between branches, on forces from r²SCAN", "program": "The DFT code, and phono3py 4.13, with our own scripts for the force constants, the four-phonon rates and the isotopes' scattering", "known_error": "In our test of r²SCAN near 300 K on 7 crystals with such strongly damped phonons, it was typically a factor of 1.4 from the measured value, and mostly too low. Our first tests had four-phonon rates from the quartic constants alone. With this record's method, on r²SCAN's or r²SCAN+rVV10's forces from the DFT code, 68 crystals' conductivities near 300 K lay a median of 12% above their measured values, and missed them by a factor of 1.3 on average. Most of those have no molecular ion."}, "notes": ["The conductivity is a mean over directions, for the perfect lattice as it is at 0 K, whether or not that survives to this temperature.", "The force constants were fitted to the forces in 40 randomly displaced supercells, with Born charges found by perturbation theory with r²SCAN.", "The strongest bonds set the cubic forces' share, which says little of a loosely held atom.", "The carriers' medians are weighted by the heat that each mode carries, and that of the free path needn't be the product of the other two. These medians follow whichever modes still carry the heat, so more scattering can raise them.", "Branches are counted from the lowest at each wavevector.", "The phonons' mesh has 225 wavevectors, and a listed mode's share of the heat is that of all its equivalent wavevectors together. The modes nearest Γ also stand for the longer waves that the mesh misses, so their shares, and those of the lowest frequencies, depend on the mesh. The four-phonon rates are sampled at random, so the lifetime and share of a mode that is scattered mostly that way can be far off.", "Tunnelling between branches is in the conductivity, and is left out of the shares of the heat and of the medians.", "An element's sites are numbered in the order in which the structure lists them.", "Wavevectors q are in the reciprocal axes of the conventional cell.", "The remaining notes are on the crystal's structure and ground state.", "The gap in r²SCAN is typically 20 to 30% too narrow, by our tests."], "caution": "Some of these results are doubtful; see the notes after them.", "structure": {"cell": {"a": 8.78, "c": 23.976}, "sites": [["K", "6b", 0, 0, 0], ["Zr", "12c", 0, 0, 0.1492], ["P", "18e", 0.2872, 0, 0.25], ["O", "36f", 0.0256, 0.1987, 0.9045], ["O", "36f", 0.0413, 0.2098, 0.1988]], "relaxed_in": "r²SCAN", "starting_structure": "a measured one from the Crystallography Open Database"}, "values": {"conductivity_W_per_m_K": 1.5, "conductivity_by_axis_W_per_m_K": {"a": 1.6, "b": 1.6, "c": 1.4}, "isotopically_pure_conductivity_W_per_m_K": 1.5, "conductivity_in_100_nm_grains_W_per_m_K": 1.4, "conductivity_by_axis_within_one_100_nm_grain_W_per_m_K": {"a": 1.5, "b": 1.5, "c": 1.3}, "frequency_below_which_heat_is_carried_in_100_nm_grains_cm-1": {"50%": 105, "90%": 315}, "percent_of_heat_by_the_lowest_three_branches_in_100_nm_grains": 28, "lattice_thermal_diffusivity_mm2_per_s": 0.79, "isochoric_heat_capacity_MJ_per_m3_K": 1.87, "heat_carriers": {"median_free_path_nm": 1.9, "median_speed_km_per_s": 2.3, "median_lifetime_ps": 0.9, "percent_of_heat_capacity_that_carries_half_the_heat": 4.7}, "frequency_below_which_heat_is_carried_cm-1": {"50%": 95, "90%": 303}, "percent_of_heat_by_frequency_cm-1": {"0 to 50": 31, "50 to 100": 21, "100 to 150": 16, "150 to 200": 10, "200 to 250": 10, "250 to 300": 1, "300 to 350": 3, "350 to 400": 4, "over 400": 3}, "percent_of_heat_by_branch": {"1": 14, "2": 16, "3": 3, "4": 2, "5": 5, "6": 3, "7 to 108": 58}, "modes_that_carry_the_most_heat": [{"branch": 1, "at": "q = (1/5, 0, 0)", "equivalent_wavevectors": 6, "frequency_cm-1": 31, "speed_km_per_s": 3.5, "lifetime_ps": 11, "percent_of_heat": 7.4}, {"branch": 2, "at": "q = (1/5, 0, 1/3)", "equivalent_wavevectors": 6, "frequency_cm-1": 39, "speed_km_per_s": 4.2, "lifetime_ps": 6.6, "percent_of_heat": 5.1}, {"branch": 2, "at": "q = (0, 1/5, 1/3)", "equivalent_wavevectors": 6, "frequency_cm-1": 35, "speed_km_per_s": 3.7, "lifetime_ps": 7.3, "percent_of_heat": 4.4}, {"branch": 2, "at": "q = (1/5, 0, 0)", "equivalent_wavevectors": 6, "frequency_cm-1": 38, "speed_km_per_s": 4.0, "lifetime_ps": 3.9, "percent_of_heat": 3.3}, {"branch": 1, "at": "q = (1/5, 0, 1/3)", "equivalent_wavevectors": 6, "frequency_cm-1": 39, "speed_km_per_s": 3.0, "lifetime_ps": 4.6, "percent_of_heat": 1.8}, {"branch": 1, "at": "q = (0, 1/5, 1/3)", "equivalent_wavevectors": 6, "frequency_cm-1": 31, "speed_km_per_s": 2.7, "lifetime_ps": 5.3, "percent_of_heat": 1.6}, {"branch": 1, "at": "q = (0, 0, 1/3)", "equivalent_wavevectors": 2, "frequency_cm-1": 21, "speed_km_per_s": 4.2, "lifetime_ps": 9.9, "percent_of_heat": 1.4}, {"branch": 2, "at": "q = (0, 0, 1/3)", "equivalent_wavevectors": 2, "frequency_cm-1": 21, "speed_km_per_s": 4.2, "lifetime_ps": 9.9, "percent_of_heat": 1.4}], "heat_capacity_weighted_anharmonic_linewidth_percent_of_frequency": 4.4, "cubic_forces_at_classical_thermal_displacements_percent_of_harmonic": 13, "four_phonon_percent_of_heat_carrying_phonons_scattering": 18, "tunnelling_percent_of_conductivity": 44}, "ground_state": {"method": "r²SCAN", "program": "dft", "energy_above_hull_meV_per_atom": 0, "magnetic_order": "none"}, "notes_on_the_results": {"notes": ["The isotopes' scattering is by Tamura's formula, with each atom's density of modes from our own sum over 9,259 wavevectors, in place of phono3py's widths.", "The four-phonon rates are our own sum of the golden rule. Beside the quartic constants, their amplitude has the cubic ones in second order, which cancel much of the quartic term where stiff bonds swing.", "Resonances, which the three-phonon rates already count, are subtracted from the four-phonon ones, and a rate that then falls below zero is set to zero.", "The conductivity along c may not be converged, since the mesh of phonons has no more wavevectors along c than the coarser one that checks it.", "The conductivity would be 15% higher without four-phonon scattering, and unchanged in the relaxation-time approximation.", "Our own correction for the longest sound waves, which phono3py's mesh samples poorly, gives 6% of the conductivity.", "The grains' walls are taken to scatter every phonon. The conductivity in grains includes 0.65 W/(m K) of tunnelling, which was calculated again with the walls' scattering added to the modes' widths. The values by axis within one grain include tunnelling.", "Tunnelling isn't calculated again for the mean values without four-phonon scattering and with one isotope of each element, but is held at 0.65 W/(m K).", "By the fitted force constants, the lowest optical mode at Γ is 52 cm⁻¹, moving the atoms mostly perpendicular to c, with 98% of its kinetic energy on O (70% on O1 and 28% on O2); and the lowest mode of the waves that double the cell, at q = (0, 1/2, 1), is 33 cm⁻¹, moving the atoms mostly perpendicular to c, with 59% of its kinetic energy on K and 35% on O (25% on O2 and 10% on O1). Under 40 cm⁻¹ the fit can be off by tens of cm⁻¹, and can hide a weak instability. A mode can be low because its atoms are heavy, so these shares needn't show which atom is held most loosely.", "At 300 K its phonons are strongly damped. Heat then also shifts their frequencies, which is left out, and can change the value by a third or more.", "A separate calculation of its harmonic spectrum, by frozen waves, found no imaginary mode at its own wavevectors."]}, "run_times": {"this_property": ["Drawing of randomly displaced supercells: 2 s on 4 vCPUs (AMD EPYC).", "r²SCAN single point, 44 runs: from 9 s (108 atoms, 2 k-points) to 36 s (180 atoms, 4 k-points) on 16 vCPUs, summing to 14 min.", "r²SCAN DFPT permittivity and Born charges with their ground state (36 atoms, 25 k-points, further k-points of its own for the field's response): 20 s on 16 vCPUs (AMD EPYC).", "phono3py and our own script, phonon Boltzmann transport with three-phonon scattering and randomly sampled four-phonon processes, after a fit of force constants to given forces (36 atoms, 225 three-phonon q-points): 18 min on 16 vCPUs (Intel Xeon).", "Together these used 8.7 vCPU-hours."]}}